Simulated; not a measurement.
{"formula": "KNaOsO4", "space_group": "I-4", "property": "Bader charges", "method": {"name": "r²SCAN, with Bader's analysis of the density", "program": "our DFT code", "known_error": "In our tests on over 100 crystals, our DFT code's and VASP's mean charges of an element differed by 0.01 e in the median, and by about 0.3 e at most, in perchlorates, where our DFT code's match a calculation with all the electrons."}, "notes": ["A Bader charge is not an oxidation state: in a salt it's usually smaller, and in an alloy it also counts how the atoms share the space.", "Our own script averages the atoms' charges, and gives any maximum of the density on a bond between two like atoms of a non-metal or metalloid to those atoms.", "The values leave out spin–orbit coupling.", "The remaining notes are on the crystal's structure and ground state.", "The gap in r²SCAN is typically 20 to 30% too narrow, by our tests."], "values": {"mean_charges_e": {"K": 0.88, "Na": 0.9, "Os": 2.22, "O": -1.0}, "mean_basin_volumes_Å3": {"K": 20.4, "Na": 9.4, "Os": 18.3, "O": 19.2}}, "structure": {"cell": {"a": 6.008, "c": 7.464}, "sites": [["K", "2a", 0, 0, 0], ["Na", "2b", 0, 0, 0.5], ["Os", "2c", 0, 0.5, 0.25], ["O", "8g", 0.1595, 0.2688, 0.3233]], "relaxed_in": "r²SCAN", "starting_structure": "a calculated one from the Alexandria database"}, "ground_state": {"method": "r²SCAN", "program": "our DFT code", "energy_above_hull_meV_per_atom": 98, "magnetic_order": "none"}, "notes_on_the_results": {"notes": ["The basins leave out 7% of the cell, where the density is under 0.001 electrons per bohr³."]}, "run_times": {"this_property": ["Our DFT code, r²SCAN single point with Bader charges (7 atoms, 288 k-points): 14 s on 4 vCPUs (Intel Xeon)."]}}